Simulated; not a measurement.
{"property": "capture of carriers at a defect's level", "host": "diamond", "formula": "C", "space_group": "Fd-3m", "defect": "an interstitial B", "symbol": "B_i", "level": "(-1/-2)", "method": "Every value is calculated by DFT, and not measured, in our plane-wave PAW DFT code. Each is under its method's name: the screened hybrid HSE06; DD-r²SCAN, which is r²SCAN with a share of 1/ε∞ = 0.173 of unscreened exact exchange; the middle-range hybrid HISS; or plain r²SCAN, whose gap is too narrow. The cell has 216 sites, on r²SCAN's lattice, with a shifted 2×2×2 k-mesh and smooth cutoffs centred on 390 eV (HSE06, DD-r²SCAN, HISS and r²SCAN). Each charge's start came from a search of many sites, shapes and spins in r²SCAN and HSE06. HSE06 relaxed those starts. To find two states that a downhill path joins, one charge's structure is then given the other charge and relaxed. Each method relaxed both states at those spins, and followed each along the line through the minima, with closed shells kept unpolarised. Lower electronic states were searched for at both minima's structures, and not at the other points. The points take a looser SCF tolerance than the default, which moved a test's energy by under 0.2 meV. Where the carrier leaves its orbital on the defect, the difference of the two curves is extended as a straight line. Levels have Kumagai and Oba's correction (Phys. Rev. B 89, 195205), and count from that method's own band edges. Cross-sections follow Alkauskas, Yan and Van de Walle (Phys. Rev. B 90, 075202), on each method's anharmonic curves. All take HSE06's electron–phonon coupling with the bands within 26 meV of the edge, uncorrected for the cell's charge, and a point charge's Sommerfeld factor at HSE06's harmonic mean mass. That analysis is by our own code. There is no spin–orbit coupling, dispersion term, vibrational entropy or narrowing of the gap by vibrations.", "lab_check": {"result": "This kind missed most of the marks that were set before it was compared with measurements. Only its levels passed. The figures are HSE06's, mostly for Si, Ge and GaN, and no gate oxide or silicon nitride was checked.", "levels": "Passed in HSE06 and DD-r²SCAN, and missed in the other two. 55 of 57 were found, and missed by 0.13 eV on average (10% of the gap), and by up to 0.67. DD-r²SCAN's missed by 0.13, HISS's by 0.18 and r²SCAN's by 0.28. Differences within a host missed by 0.14 eV, which is 90% of their mean size, though those over 0.2 eV had the right sign in 93% of pairs. The only three in oxides (Ga₂O₃ and ZnO) were all about 0.4 eV too shallow (34 to 71% of their depth). HSE06's gaps of GaN and AlN are 8% too narrow, and the other hybrids' 5 to 16% too wide. Oxides' gaps may be further off.", "relaxation_energies": "Missed. 20 were too large by 0.17 eV on average (53% of the measured mean), as an offset and not a factor, and the other hybrids' were larger still. In GaN about 0.07 eV of that comes from how the measured ones are defined. Changes within a host were good to 28%, and those over 0.1 eV had the right sign in 96% of pairs. Ten phonon energies were 37% too low, largely as they leave out the ions beyond the cell.", "light": "Missed. All 16 energies were too low, by 0.45 eV on average (17%; DD-r²SCAN's missed by 12% and HISS's by 11%) and by up to 1.3 in ZnO, though changes over 0.2 eV within a host all had the right sign. Ten widths in GaN were within 11% on average, but their order was unreliable.", "cross_sections": "Missed badly. 30 of 44 got a value. The 16 that release under three times their relaxation energy were off by a median factor of 10, and by up to 10⁵. The other 14 were off by a median factor of about 6,000, and by up to 10¹⁰ or more, nearly all too low, as were all 7 at attractive centres.", "barriers": "Missed. The cross-sections' own had a value for only 11, which missed by 0.02 eV on average, or as much as their size. Of the 16 classical barriers on the curves, 8 were under 0.1 eV, and the rest were 0.12 to 2.3 eV. So a high barrier or a small cross-section here doesn't show that the real capture is slow."}, "known_error": "A random sample, of 69 levels of 25 defects, was repeated in HSE06 in a cell about twice as large, at one k-point. In gaps over 2 eV the levels moved by 0.3% of the gap on average, the relaxation energies by 1.5% of their mean and the barriers by 5% of theirs. In narrower gaps those were 1.3%, 7% and 27%, the last mostly in a few cases. Cross-sections typically moved under twofold, but at worst by over 10⁵ (in Ge). By the later, fuller set of those repeats, about one in nine distances between the minima, and one in seven Huang–Rhys factors, moved by 10% or more. Searching 26 crossings in all coordinates changed their barriers by about 20% of their mean, and lowered 5 by over 0.1 eV. In a small cell, VASP's HSE06 repeated 172 sums of the two relaxation energies to 0.3% of their mean in the wider gaps, and to 0.5% in the narrower. In one more it ended in another electronic state, and was 55% higher. A barrier that rests on an extended curve is rough. Searching 47 defects again, with three times the random moves, found a state that was over 0.1 eV lower at 5 of their 154 stable charges (3%), all in oxides.", "definitions": "Q is the mass-weighted distance along the straight line from the higher charge's minimum (x = 0) to the lower's (x = 1). A charge's relaxation energy is its energy at the other's structure above its own minimum. Its phonon energy is from the cell's curvature along Q about that minimum, and its Huang–Rhys factor counts the phonons in its relaxation. A barrier on the curves is the least classical energy at which the two states meet, with the carrier at its band's edge. Tunnelling or a crossing off the line can make a real activation energy far lower, and a repulsive centre's field adds to it. Marcus's is (released − λ)²/4λ, for the mean relaxation energy λ, where the two are within twofold. A capture is inverted if it releases more than the final charge's relaxation energy. Light's energies are vertical ones, between the level and that band's edge. They're given where they lie in the gap and both charges keep the carrier on the defect, and don't show that it glows. A width is at half height, for a Gaussian. It takes one vibration along the line for all those in the cell, and so is narrower than they would give wherever soft and stiff ones both take part. A cross-section is for direct capture by many phonons alone, into one final structure, and is the coefficient over √(3kT/m), with the density-of-states mass. It leaves out capture through excited or hydrogen-like states, other vibrations, Auger capture and light, so a real one can be far larger. The carrier is taken to be in its band, though many oxides trap holes by themselves. A host's atom between the sites, with an empty site beside it, has sometimes just swung aside by about 1 Å, with its bonds whole. A small v is a vacancy.", "notes_with_values_in_HSE06_unless_they_name_another_method": ["Some of these results are doubtful; see the notes after them."], "band_gap_eV": {"HSE06": 5.29, "DD-r²SCAN": 5.59, "HISS": 6.02, "r²SCAN": 4.36}, "level_above_valence_band_eV": {"HSE06": 4.94, "DD-r²SCAN": 5.0, "HISS": 5.24, "r²SCAN": 4.38}, "distance_between_the_minima_u½Å": {"HSE06": 0.76, "DD-r²SCAN": 0.74, "HISS": 0.82, "r²SCAN": 0.62}, "longest_move_of_an_atom_Å": {"HSE06": 0.1, "DD-r²SCAN": 0.09, "HISS": 0.11, "r²SCAN": 0.08}, "states": [{"charge": -1, "net_spin_μB": 0, "structure_in_HSE06": "One B lies on a 4-fold site of C, with 5 C at 1.54 to 1.71 Å. One C lies 0.90 Å from a 4-fold site of C, with 3 C at 1.32 to 1.47 Å and 1 B at 1.55 Å. Those two atoms are 1.55 Å apart. Of the host's other atoms, these have drawn apart: C–C from 1.54 to 2.08 Å and C–C from 1.54 to 2.27 Å.", "relaxation_energy_eV": {"HSE06": 0.26, "DD-r²SCAN": 0.27, "HISS": 0.32, "r²SCAN": 0.2}, "phonon_energy_meV": {"HSE06": 57, "DD-r²SCAN": 61, "HISS": 59, "r²SCAN": 64}, "Huang_Rhys_factor": {"HSE06": 4.5, "DD-r²SCAN": 4.4, "HISS": 5.4, "r²SCAN": 3.1}}, {"charge": -2, "net_spin_μB": 1, "structure_in_HSE06": "One B lies on a 4-fold site of C, with 5 C at 1.55 to 1.71 Å. One C lies 0.87 Å from a 4-fold site of C, with 3 C at 1.32 to 1.46 Å and 1 B at 1.60 Å. Those two atoms are 1.60 Å apart. Of the host's other atoms, these have drawn apart: C–C from 1.54 to 2.24 Å and C–C from 1.54 to 2.32 Å.", "relaxation_energy_eV": {"HSE06": 0.32, "DD-r²SCAN": 0.3, "HISS": 0.37, "r²SCAN": 0.22}, "phonon_energy_meV": {"HSE06": 70, "DD-r²SCAN": 70, "HISS": 72, "r²SCAN": 72}, "Huang_Rhys_factor": {"HSE06": 4.5, "DD-r²SCAN": 4.3, "HISS": 5.2, "r²SCAN": 3.1}}], "electron_capture": {"reaction": "B_i(-1) + e⁻ → B_i(-2)", "centre": "repulsive", "energy_released_eV": {"HSE06": 0.36, "DD-r²SCAN": 0.59, "HISS": 0.78, "r²SCAN": -0.03}, "barrier_on_the_curves_eV": {"HSE06": 0.0, "DD-r²SCAN": 0.06, "HISS": 0.08, "r²SCAN": 0.07}, "Marcus's_barrier_eV": {"HSE06": 0.0, "DD-r²SCAN": 0.08, "HISS": 0.14, "r²SCAN": 0.07}, "emitted_light_eV": {"DD-r²SCAN": 0.29, "HISS": 0.41}, "absorbed_light_that_frees_the_carrier_eV": {"HSE06": 0.61, "DD-r²SCAN": 0.86, "HISS": 1.1, "r²SCAN": 0.17}, "direct_multiphonon_cross_section_at_300_K_cm²": {"HSE06": 1.9e-18, "DD-r²SCAN": 8.3e-19, "HISS": 4.9e-19, "r²SCAN": 6.7e-20}, "its_range_among_the_hybrids_in_decades": 0.6, "in_HSE06": {"coupling_eV_per_u½Å": 0.054, "coupling_taken_at": "B_i(-2)", "Sommerfeld_factor_at_300_K": 0.00065, "coefficient_at_300_K_cm³_per_s": 3.2e-11, "cross_section_cm²": {"150 K": 2.3e-19, "450 K": 4.8e-18}, "its_activation_energy_near_300_K_eV": 0.07}}, "hole_capture": {"reaction": "B_i(-2) + h⁺ → B_i(-1)", "centre": "attractive", "energy_released_eV": {"HSE06": 4.94, "DD-r²SCAN": 5.0, "HISS": 5.24, "r²SCAN": 4.38}, "barrier_on_the_curves_eV": {"HSE06": "over 2.5", "DD-r²SCAN": "over 2.5", "HISS": "over 2.5", "r²SCAN": "over 2.5"}, "Marcus's_barrier_eV": {"HSE06": "over 2.5", "DD-r²SCAN": "over 2.5", "HISS": "over 2.5", "r²SCAN": "over 2.5"}, "emitted_light_eV": {"HSE06": 4.68, "DD-r²SCAN": 4.73, "HISS": 4.92, "r²SCAN": 4.19}, "its_width_at_0_K_eV": {"HSE06": 0.29, "DD-r²SCAN": 0.31, "HISS": 0.32, "r²SCAN": 0.27}, "absorbed_light_that_frees_the_carrier_eV": {"HSE06": 5.26, "DD-r²SCAN": 5.3, "HISS": 5.61}, "doubts_on_the_cross_section": "In HSE06 the capture releases over three times its relaxation energy, where one vibration gives far too little, and other routes usually take over. An attractive centre often captures much faster through its hydrogen-like states.", "direct_multiphonon_cross_section_at_300_K_cm²": {"HSE06": "under 1e-24", "DD-r²SCAN": "under 1e-24", "HISS": "under 1e-24", "r²SCAN": "under 1e-24"}, "in_HSE06": {"coupling_eV_per_u½Å": 0.019, "coupling_taken_at": "B_i(-1)", "Sommerfeld_factor_at_300_K": 32.0}}, "agreement_between_methods": {"the_level_lies": {"in the gap's upper half": "HSE06, DD-r²SCAN and HISS", "outside the gap": "r²SCAN"}, "the_lower_barrier_on_the_curves_is": {"the electron's": "HSE06, DD-r²SCAN, HISS and r²SCAN"}, "the_electron's_capture_is": {"inverted": "HSE06, DD-r²SCAN and HISS", "not inverted": "r²SCAN"}, "the_hole's_capture_is": {"inverted": "HSE06, DD-r²SCAN, HISS and r²SCAN"}, "range_of_λ_among_the_hybrids_as_percent_of_its_mean": 20}, "atoms_in_HSE06": {"orbital_that_takes_the_carrier": "By Löwdin's projections at x = 0.5 and one k-point, which can make like atoms differ, it has 22% on C1 (mostly p), 14% on C9 (mostly p), 13% on C2 (mostly p), 8% on C4 (mostly p) and 5% on C5 (mostly p), and 6% on the half of the atoms that is furthest from the defect.", "bonds_and_near_distances_that_change_most_Å_from_-1_to_-2": ["C4–B1 1.639 → 1.551", "C1–B1 1.547 → 1.598", "C9–C11 1.511 → 1.477", "C3–C8 1.571 → 1.543", "C9–C10 1.515 → 1.489", "C1–C3 1.404 → 1.378"], "columns": "atom | place at x = 0, in Å from the defect's middle | move to x = 1, in Å | moments at x = 0 and 1, in μB", "nearest_atoms": ["C1 | 0.32 0.70 0.03 | 0.09 0.03 0.03 | 0.00 0.23", "B1 | -0.32 -0.70 -0.03 | -0.04 0.03 -0.01 | 0.00 0.04", "C2 | 0.36 0.21 1.25 | -0.01 -0.02 0.01 | 0.00 0.12", "C3 | 1.50 1.36 -0.34 | 0.04 0.05 0.02 | 0.00 0.04", "C4 | -0.94 0.64 -0.73 | 0.09 0.01 0.05 | 0.00 0.07", "C5 | -1.30 -1.46 0.88 | -0.01 -0.02 -0.01 | 0.00 0.05", "C6 | 0.60 -1.49 -0.98 | -0.02 0.01 0.00 | 0.00 0.02", "C7 | 0.62 2.30 -1.10 | 0.01 0.01 0.01 | 0.00 0.01", "C8 | 2.30 2.13 0.78 | 0.03 0.03 0.01 | 0.00 0.02", "C9 | -2.15 -0.58 -1.89 | -0.07 -0.03 -0.04 | 0.00 0.07", "C10 | -3.00 -1.42 -0.95 | -0.02 -0.01 -0.01 | 0.00 0.01", "C11 | -3.00 0.35 -2.72 | -0.02 -0.02 -0.01 | 0.00 0.01"]}, "curves_in_HSE06": {"columns": "x | Q in u½Å | the cell's energy in eV above its own minimum, of B_i(-1) | of B_i(-2). Brackets mark a point that the curve leaves out, as one charge's electrons are changing their state there or before it, and a dash one that wasn't obtained.", "points": ["-3.77 | -2.88 | 2.724 | –", "-2.85 | -2.18 | 1.446 | (3.033)", "-1.75 | -1.33 | 0.560 | (1.939)", "-0.77 | -0.59 | 0.120 | 0.919", "0.00 | 0.00 | 0.000 | 0.317", "0.25 | 0.19 | 0.015 | 0.182", "0.50 | 0.38 | 0.061 | 0.083", "0.75 | 0.57 | 0.141 | 0.021", "1.00 | 0.76 | 0.258 | 0.000", "1.65 | 1.26 | 0.748 | 0.152", "2.27 | 1.74 | 1.509 | 0.614", "2.89 | 2.21 | 2.567 | 1.408", "3.54 | 2.71 | 4.002 | 2.602"]}, "host_crystal": {"primitive_cell_Å": ["0.0000 1.7799 -1.7799", "-1.7799 -1.7799 0.0000", "0.0000 1.7799 1.7799"], "supercell_matrix": [[-3, 0, 3], [-3, 0, -3], [-3, -6, -3]], "nearest_image_Å": 10.7, "means_over_directions_in_r²SCAN": {"optical_permittivity": 5.78, "static_permittivity": 5.78}, "masses_of_one_band_and_valley_in_HSE06": {"electron": {"density_of_states": 0.48, "harmonic_mean": 0.37}, "hole": {"density_of_states": 0.61, "harmonic_mean": 0.33}}}, "notes_on_the_results": {"notes_with_values_in_HSE06_unless_they_name_another_method": ["This B_i(-1) lies 1.26 eV above the lowest that was found at that charge, which is no longer the defect as it's named. The level between the two charges' lowest states is at 6.20 eV from the valence band's edge.", "The search for starts, in HSE06 or r²SCAN, met a state well under its own lowest B_i(-1), at this charge or another, in which the host had rearranged further or another defect had formed. That state wasn't taken as a start.", "At the other charge's structure B_i(-1) has a lower electronic state than the one whose values are given: by 0.06 eV in HISS (net spin 0 μB).", "The search for starts, in HSE06 or r²SCAN, met a state well under its own lowest B_i(-2), at this charge or another, in which the host had rearranged further or another defect had formed. That state wasn't taken as a start.", "In r²SCAN the level lies outside the gap, so one of the two charges would give up its carrier to a band."]}, "run_times": ["HSE06 relaxation and search for lower electronic states in our DFT code, 3 runs (217 atoms): 23 to 26 s each on one H100.", "HSE06 in our DFT code: both charges' relaxations, the points of both curves, and the searches for lower electronic states (217 atoms): 170 s on one H100.", "HSE06 relaxation of the perfect supercell, and band edges in the primitive cell, in our DFT code (216 atoms): 9 s on one H200.", "HSE06 electron–phonon couplings with the band edges in our DFT code (217 atoms): 121 s on one H100.", "DD-r²SCAN in our DFT code: both charges' relaxations, the points of both curves, and the searches for lower electronic states (217 atoms): 203 s on one H100.", "DD-r²SCAN relaxation of the perfect supercell, and band edges in the primitive cell, in our DFT code (216 atoms): 15 s on one H200.", "HISS in our DFT code: both charges' relaxations, the points of both curves, and the searches for lower electronic states (217 atoms): 240 s on one H100.", "HISS relaxation of the perfect supercell, and band edges in the primitive cell, in our DFT code (216 atoms): 27 s on one H200.", "r²SCAN in our DFT code: both charges' relaxations, the points of both curves, and the searches for lower electronic states (217 atoms): 962 s on 32 vCPUs (AMD EPYC 9755).", "r²SCAN relaxation of the perfect supercell, and band edges in the primitive cell, in our DFT code (216 atoms): 27 s on 32 vCPUs (Intel Xeon)."]}